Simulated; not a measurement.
{"formula": "K2NaPaSe4", "space_group": "P2/m", "property": "effective masses", "method": {"name": "r²SCAN+rVV10 without spin–orbit coupling or phonons, as the bare bands' conductivity masses, averaged over each edge's carriers at 300 K", "program": "The DFT code and BoltzTraP2 26.3.1"}, "notes": ["A carrier's mass is the harmonic mean over directions.", "The distance to the next band is the least at one k-point, among the states within 0.1 eV of the edge.", "Values are capped at 50 mₑ. A heavier mass is only rough, and the interpolation's noise can make it far too light.", "In reality an actinide's 5f bands are much changed by spin–orbit coupling and by correlation, which are left out, so the figures for any edge that is made of them are only a rough guide.", "Coordinates of k are in the reciprocal axes of the conventional cell.", "The remaining notes are on the crystal's structure and ground state.", "Few compounds of Pa have been made, so a missing competing phase is likelier than usual.", "The gap in r²SCAN+rVV10 is typically 20 to 30% too narrow, by our tests.", "With spin–orbit coupling a gap in r²SCAN+rVV10 is usually too narrow, so it needn't be nearer the real one than the gap without."], "caution": "Some of these results are doubtful; see the notes after them.", "structure": {"cell": {"a": 7.297, "b": 4.289, "c": 7.83, "beta": 107.63}, "sites": [["K", "1a", 0, 0, 0], ["K", "1e", 0.5, 0.5, 0], ["Na", "1f", 0, 0.5, 0.5], ["Pa", "1g", 0.5, 0, 0.5], ["Se", "2m", 0.2654, 0, 0.7072], ["Se", "2n", 0.281, 0.5, 0.2958]], "relaxed_in": "r²SCAN+rVV10", "starting_structure": "a calculated one from the Alexandria database"}, "values": {"electron_mass_mₑ": 9.7, "electron_masses_by_direction_mₑ": {"along b": 3.4, "at 3° from [101]": "over 50", "along [10−1]": "over 50"}, "electron_density_of_states_mass_mₑ": 14, "effective_density_of_conduction_states_at_300_K_per_cm3": 1.4e+21, "conduction_bottom_at": "zone-boundary point k = (0.5, 0.5, −0.5)", "distance_to_the_next_conduction_band_eV": 0.02, "hole_mass_mₑ": 2.4, "hole_masses_by_direction_mₑ": {"at 6° from the normal to the ab plane": 1.8, "along b": 2.1, "at 6° from a": 4.9}, "hole_density_of_states_mass_mₑ": 3.4, "effective_density_of_valence_states_at_300_K_per_cm3": 1.6e+20, "valence_top_at": "near k = (0.37, 0, −0.44)", "distance_to_the_next_valence_band_eV": 0.12}, "ground_state": {"method": "r²SCAN+rVV10", "program": "dft", "energy_above_hull_meV_per_atom": 19, "magnetic_order": "none"}, "notes_on_the_results": {"notes": ["Electrons, whose edge lies at the zone-boundary point k = (0.5, 0.5, −0.5): 3.39 mₑ along b, 80 at 3° from [101] and 770 along [10−1], with a harmonic mean of 9.72. Their density-of-states mass, with all bands and valleys, is 14.3 mₑ. At the edge's own wavevector, the next band lies 0.07 eV higher. Among the states within 0.1 eV of the edge, that vertical distance falls to about 0.02 eV."], "on_the_method": {"known_error": "We have no test on bands as narrow as its electrons', whose masses depend strongly on the functional, and whose real carriers often hop as small polarons."}}, "run_times": {"this_property": ["r²SCAN+rVV10 single point with band energies (8 atoms, 36 k-points, bands at 72 k-points): 40 s on 4 vCPUs (Intel Xeon).", "r²SCAN+rVV10 single point with band energies, 4 runs (8 atoms, 36 k-points): from 8 s (bands at 320 k-points) to 15 s (bands at 293 k-points) on 16 vCPUs, summing to 48 s.", "BoltzTraP2, band interpolation and Boltzmann transport (8 atoms, 7 bands, 441 irreducible k-points): 6 s on 4 vCPUs (Intel Xeon).", "Together these used 16 vCPU-minutes."]}}